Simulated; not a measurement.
{"material": "amorphous Ge₃₅As₂₈Se₃₇", "nominal_atomic_percent": {"As": 28.0, "Ge": 35.0, "Se": 37.0}, "how_its_cells_were_made": "A learned potential (a NEP) cooled 6 melts of about 100 atoms (starting temperature 1200 K) at 0.7 K/ps, under 0.3 GPa, and another, PET-MAD, annealed them. VASP, in r²SCAN+rVV10 without spin, then relaxed each glass's atoms and volume at 0 K. The melts were cooled under a load, which was chosen to bring six trial glasses near their measured densities. So fast a quench leaves more disorder than a real glass has, and the composition may really crystallise or unmix.", "cell": "Number 2 of 6. One cell's values scatter about the glass's.", "atoms_in_the_cell": {"As": 28, "Ge": 35, "Se": 37}, "structure": {"method": "A learned potential's quench, last relaxed in r²SCAN+rVV10 by our DFT code.", "cubic_cell_side_angstrom": 13.837, "positions_angstrom": {"As": [[11.23, 1.42, 6.61], [1.54, 0.85, 2.5], [0.88, 2.8, 9.71], [12.34, 5.68, 5.29], [13.56, 6.1, 1.33], [9.33, 11.09, 4.94], [2.31, 11.97, 11.96], [4.79, 9.73, 0.94], [13.05, 12.33, 4.47], [9.15, 8.28, 5.96], [0.25, 2.87, 1.88], [10.65, 3.19, 13.67], [7.91, 0.29, 6.4], [9.63, 1.17, 4.8], [3.49, 13.62, 13.44], [4.16, 8.23, 12.88], [3.41, 2.24, 3.4], [4.45, 7.88, 2.51], [5.87, 1.79, 6.28], [3.22, 3.43, 10.21], [7.23, 12.36, 4.82], [4.18, 0.46, 4.88], [12.94, 2.66, 5.27], [9.91, 11.66, 7.29], [3.85, 10.56, 5.36], [11.89, 2.77, 2.99], [1.57, 4.9, 2.4], [11.93, 9.41, 3.26]], "Ge": [[9.76, 3.09, 7.79], [10.33, 8.34, 1.81], [0.21, 4.5, 11.37], [10.82, 6.33, 10.39], [10.68, 12.92, 4.03], [12.3, 11.68, 6.69], [11.52, 8.03, 5.24], [6.74, 3.44, 4.72], [11.73, 0.56, 11.32], [9.05, 11.81, 0.87], [11.84, 5.28, 2.93], [6.85, 7.21, 1.75], [7.11, 12.81, 9.62], [5.81, 13.08, 12.9], [13.29, 6.95, 10.93], [11.78, 10.28, 12.83], [5.99, 4.86, 1.89], [1.01, 9.69, 0.82], [4.35, 9.39, 9.06], [0.11, 8.21, 2.56], [0.45, 0.63, 4.75], [10.26, 4.18, 11.46], [5.85, 11.34, 6.58], [10.37, 9.2, 8.09], [8.66, 6.13, 7.0], [7.3, 3.15, 8.88], [6.85, 6.28, 10.93], [4.12, 10.27, 11.41], [11.51, 12.33, 9.76], [5.09, 1.69, 1.52], [3.67, 1.18, 11.32], [0.08, 4.26, 7.81], [13.17, 3.04, 13.3], [2.38, 7.2, 7.47], [0.91, 5.61, 4.69]], "Se": [[13.67, 0.82, 12.71], [10.63, 13.38, 1.73], [7.85, 3.96, 11.3], [6.38, 11.13, 11.64], [11.25, 8.03, 13.46], [1.53, 8.4, 12.8], [6.65, 5.39, 8.0], [13.5, 12.77, 8.38], [5.29, 8.74, 4.63], [11.46, 2.66, 9.97], [2.23, 0.38, 6.36], [2.47, 13.41, 10.03], [2.67, 10.12, 7.45], [0.11, 6.72, 8.55], [7.1, 13.23, 1.03], [12.82, 9.29, 6.92], [6.83, 7.7, 13.2], [2.52, 4.94, 11.93], [2.84, 11.09, 1.45], [7.34, 2.8, 2.46], [12.82, 10.43, 10.74], [4.6, 3.77, 0.32], [13.13, 11.36, 0.63], [5.16, 12.99, 8.14], [9.93, 1.07, 12.83], [1.51, 7.93, 4.48], [5.15, 5.09, 4.21], [2.18, 4.54, 6.44], [8.87, 7.66, 10.39], [3.8, 7.14, 9.49], [6.57, 9.59, 8.05], [8.95, 4.28, 5.42], [8.39, 9.75, 1.94], [9.72, 11.41, 12.46], [9.63, 6.13, 2.4], [6.21, 0.89, 11.14], [10.73, 5.37, 8.04]]}}, "density": {"method": "The volume that VASP's r²SCAN+rVV10 gave after the learned potential's quench.", "known_error": "It was about 4% under the measured density in 32 chalcogenide glasses and films.", "g_per_cm3": 4.74}, "thermal_conductivity": {"method": "Calculated by the harmonic theory of Allen and Feldman, in r²SCAN+rVV10 without spin, by our plane-wave PAW DFT code. That relaxed the cell's atoms again at its volume, to 0.003 eV/Å, and found its force constants by perturbation theory, at 300 eV and Γ. They were interpolated to 4×4×4 wavevectors, with the long-ranged forces of the Born charges. A mode's diffusivity sums its couplings to the others by the heat flux, and we gave that sum's delta function a Gaussian's standard deviation of 0.44 meV, which is four spacings of the lower half of the modes. The modes have Bose–Einstein statistics, and the structure is frozen at every temperature. Anharmonicity, the long free paths of sound waves, any electrons' heat and a film's interfaces are left out.", "known_error": "It usually reads low, and it failed its check on changes. For about 35 chalcogenide glasses and films at room temperature, it gave a median of about 0.75 of the measured value, and 0.6 to 1.15 for eight in ten. Most bulk selenides read about 0.7, as did Ge₂Sb₂Te₅, the best-measured film, while one laboratory's films and two Te-rich glasses mostly read high. It followed the changes among bulk Ge–Ga–Se glasses, but among like tellurides it did worse than assuming none. Other temperatures are unchecked, and many such glasses soften or crystallise below 600 K.", "at_300_k_w_per_m_k": 0.18, "along_x_y_and_z_at_300_k_w_per_m_k": [0.165, 0.184, 0.193], "by_temperature_w_per_m_k": {"100 K": 0.161, "150 K": 0.172, "200 K": 0.177, "250 K": 0.179, "300 K": 0.18, "400 K": 0.182, "500 K": 0.183, "600 K": 0.183}}, "dielectric_response": {"method": "Perturbation theory in r²SCAN+rVV10 by our DFT code, on one shifted k-point, with the ions' part from the harmonic modes at Γ. One soft mode can dominate that part in a cell.", "known_error": "These weren't checked against measurements, and defect levels in a quenched cell's gap can inflate them. In 99 chalcogenide cells the electronic constant was a median 6% above that of a method in VASP, and the static one 9%. In this cell, the program warned that the k-points may be too few for this response.", "electronic_dielectric_constant": 12.1, "static_dielectric_constant": 20.4, "mean_born_charges_e": {"As": -0.07, "Ge": 1.91, "Se": -1.75}}, "run_times": ["r²SCAN+rVV10 relaxation, perturbation theory with a field and Allen–Feldman sums in our DFT code (100 atoms): 961 s on 16 vCPUs (AMD EPYC)."]}